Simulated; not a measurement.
{"formula": "Ba5Ir2", "space_group": "C2/c", "property": "electric field gradients and quadrupole couplings", "method": {"name": "r²SCAN", "program": "dft", "known_error": "These runs use's own PAW data, which differ from the ground state's."}, "notes": ["The gradients are for atoms at rest. Vzz is the tensor's principal value of largest size. A coupling is the size of eQVzz/h, for the isotope's tabulated quadrupole moment Q (Stone, IAEA, INDC(NDS)-0833, 2021). A site's number counts its element's sites in the structure's order.", "Spin–orbit coupling is left out, which can move the gradients at and beside Ir. In our tests it moved some heavy elements' by next to nothing, and Bi's in Bi₂Se₃ by over half."], "caution": "Some of these results are doubtful; see the notes after them.", "values": {"sites": {"Ba1": {"Vzz_1e21_V_per_m2": -4.3, "asymmetry": 0.7, "isotope": "137Ba", "quadrupole_coupling_size_MHz": 24.5, "highest_NQR_line_MHz": 13.2}, "Ba2": {"Vzz_1e21_V_per_m2": -4.39, "asymmetry": 0.57, "isotope": "137Ba", "quadrupole_coupling_size_MHz": 25.1, "highest_NQR_line_MHz": 13.2}, "Ba3": {"Vzz_1e21_V_per_m2": -5.9, "asymmetry": 0.36, "isotope": "137Ba", "quadrupole_coupling_size_MHz": 33.7, "highest_NQR_line_MHz": 17.2}, "Ir": {"Vzz_1e21_V_per_m2": -10.0, "asymmetry": 0.46, "Vzz_axis": "at 85° to its shortest bond (to Ba)", "isotope": "191Ir", "quadrupole_coupling_size_MHz": 198, "highest_NQR_line_MHz": 103}}}, "structure": {"cell": {"a": 17.604, "b": 7.409, "c": 8.203, "beta": 94.04}, "sites": [["Ba", "4e", 0, 0.0479, 0.25], ["Ba", "8f", 0.0888, 0.4035, 0.9087], ["Ba", "8f", 0.2128, 0.0725, 0.3352], ["Ir", "8f", 0.1088, 0.2255, 0.5768]], "relaxed_in": "r²SCAN", "starting_structure": "a calculated one, made by putting other elements into a structure from the Materials Project or the Crystallography Open Database and relaxing it with the learned potential PET-OMat"}, "ground_state": {"method": "r²SCAN", "program": "dft", "energy_above_hull_meV_per_atom": 70, "magnetic_order": "none"}, "notes_on_the_results": {"notes": ["By Löwdin's projections in the DFT code, Ir's d orbitals hold 8.33 electrons, and dxy + dx²−y² − (dxz + dyz)/2 − dz² is −0.03, with z along the axis of Vzz. These counts move charge from anions to cations, so they compare only between sites with like neighbours, and to about 0.03 electron. A positive imbalance makes Vzz more positive, but uneven p orbitals, which aren't counted, often outweigh it.", "The gradient at Ir is less sure than the known error says.", "At Ba1, Ba2 and Ba3, a coarser mesh of k-points may change the gradient by up to a quarter, or by 0.04 × 10²¹ V/m² where it is small."]}, "run_times": {"this_property": ["r²SCAN single point with electric field gradients (14 atoms, 384 k-points): 52 s on 16 vCPUs (Intel Xeon).", "r²SCAN single point with electric field gradients on a coarser k-mesh as a check (14 atoms, 162 k-points): 1.7 min on 4 vCPUs (Intel Xeon).", "r²SCAN single point (14 atoms, 162 k-points): 26 s on 16 vCPUs (AMD EPYC).", "Together these used 28 vCPU-minutes."]}}